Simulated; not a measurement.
{"formula": "NaMgPSO3·9H2O", "space_group": "P2_1", "property": "band gap", "method": {"name": "HSE06, without phonons or spin–orbit coupling, but for the values that name the coupling", "program": "dft"}, "notes": ["Coordinates of k are in the reciprocal axes of the conventional cell."], "values": {"band_gap_eV": 5.68, "gap_type": "direct", "valence_top_at": "Γ", "conduction_bottom_at": "Γ", "least_direct_gap_eV": 5.68, "band_gap_with_spin_orbit_eV": 5.68}, "structure": {"cell": {"a": 6.226, "b": 12.155, "c": 8.657, "beta": 110.64}, "sites": [["Na", "2a", 0.0459, -0.0001, 0.1115], ["Mg", "2a", 0.3638, 0.5607, 0.7356], ["H", "2a", 0.0112, 0.779, 0.1752], ["H", "2a", 0.0078, 0.0339, 0.7625], ["H", "2a", 0.043, 0.9868, 0.4749], ["H", "2a", 0.0653, 0.708, 0.7942], ["H", "2a", 0.0761, 0.3831, 0.6337], ["H", "2a", 0.1262, 0.6888, 0.4689], ["H", "2a", 0.1385, 0.3655, 0.2461], ["H", "2a", 0.2208, 0.7846, 0.1184], ["H", "2a", 0.2464, 0.5347, 0.2412], ["H", "2a", 0.2609, 0.2882, 0.4028], ["H", "2a", 0.283, 0.6832, 0.952], ["H", "2a", 0.2807, 0.2062, 0.1791], ["H", "2a", 0.3625, 0.1827, 0.0306], ["H", "2a", 0.3846, 0.6928, 0.4875], ["H", "2a", 0.4106, 0.9958, 0.4554], ["H", "2a", 0.4503, 0.3741, 0.9297], ["H", "2a", 0.458, 0.8895, 0.3692], ["H", "2a", 0.4976, 0.9771, 0.9496], ["P", "2a", 0.346, 0.2075, 0.7115], ["O", "2a", 0.0742, 0.4649, 0.6298], ["O", "2a", 0.0651, 0.8114, 0.0918], ["O", "2a", 0.0935, 0.5049, 0.1833], ["O", "2a", 0.0983, 0.248, 0.6672], ["O", "2a", 0.1644, 0.2889, 0.2848], ["O", "2a", 0.1785, 0.6503, 0.8494], ["O", "2a", 0.2777, 0.6571, 0.5338], ["O", "2a", 0.3403, 0.1472, 0.126], ["O", "2a", 0.4237, 0.454, 0.9358], ["O", "2a", 0.4215, 0.9693, 0.3513], ["O", "2a", 0.4549, 0.2604, 0.5952], ["O", "2a", 0.4869, 0.2391, 0.8918], ["S", "2a", 0.3486, 0.0387, 0.6908]], "relaxed_in": "r²SCAN+rVV10", "starting_structure": "a calculated one from the Materials Cloud three-dimensional crystals database, as copied in the data set Massive Atomic Diversity"}, "ground_state": {"method": "r²SCAN+rVV10", "program": "dft", "energy_above_hull_meV_per_atom": 3, "band_gap_eV": 4.72, "magnetic_order": "none"}, "notes_on_the_results": {"notes": ["The valence bands are as high at the zone-boundary point k = (0, 0, 0.5), to within 0.01 eV.", "Spin–orbit coupling doesn't change the gap in r²SCAN on this structure, and so is taken not to change HSE06's."], "on_the_method": {"known_error": "In our tests on crystals other than halides to which it gave 4 to 6 eV, HSE06 missed 14 measured band gaps by 0.4 eV on average, nearly always too narrow, and 28 edges of absorption by as much, either way."}}, "run_times": {"this_property": ["HSE06 single point with band energies (68 atoms, 12 k-points, bands at 6 k-points): 48 s on 32 vCPUs (AMD EPYC).", "r²SCAN single point, 2 runs (68 atoms): 13 s (20 k-points) and 43 s (81 k-points) on 16 vCPUs (AMD EPYC).", "r²SCAN single point with band energies, 3 runs (68 atoms, 20 k-points): from 23 s (bands at 10 k-points) to 68 s (bands at 69 k-points) on 16 vCPUs (AMD EPYC), summing to 2.0 min.", "r²SCAN+SOC single point with band energies (68 atoms, 20 k-points, with a search for the band edges over many further k-points): 3.9 min on 16 vCPUs (AMD EPYC).", "Together these used 2.2 vCPU-hours.", "Of these, the runs added for a study of the band edges with spin–orbit coupling (methods run: r²SCAN, r²SCAN+SOC) used 1.8 vCPU-hours.", "A calculation may also rest on runs that weren't added for it."]}}